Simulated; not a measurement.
{"formula": "ScTa2Ru", "space_group": "Immm", "property": "relaxed structure and formation energy", "method": {"name": "r²SCAN", "program": "dft", "known_error": "On alloys and other crystals with few anions or none in our tests, it missed measured formation enthalpies by 0.05 eV per atom and volumes by 1.5% on average. Its competing phases and elements may have used any of our builds. Put on one zero, their energies agreed within 0.13 meV per atom in nine of ten, but about one magnetic run in fifty ended in another state."}, "notes": ["A learned potential took the relaxation's first steps, and DFT finished it. No distortion of lower symmetry was looked for, except any that an order of spins or orbitals brings, so the crystal may be unstable against one.", "The values with spin–orbit coupling rest on a further run, with no atom moved. All the others leave it out.", "The hull is built from a list of measured and predicted phases of these elements, in the same method. Most of those were relaxed by a learned potential and then loosely by DFT, which in a few left the potential's cell as it was.", "In our tests the cohesive energies of 22 transition metals missed by 0.4 eV per atom on average, and a compound carries its elements' errors in proportion.", "The states at the Fermi level are averaged over about 0.1 eV.", "The formation energy is relative to hcp Sc (ferromagnetic in r²SCAN, unlike the real metal; the moments lower that metal by about 40 meV per Sc atom), bcc Ta and hcp Ru.", "Our list of phases has no other structure of this formula, so none was compared."], "values": {"formation_energy_eV_per_atom": -0.273, "energy_above_hull_meV_per_atom": 87, "cohesive_energy_eV_per_atom": 6.83, "band_gap_eV": 0.0, "states_at_fermi_level_per_eV_per_atom": 0.7, "unenhanced_sommerfeld_coefficient_mJ_per_K2_per_mol_of_atoms": 1.64, "density_g_per_cm3": 12.12, "volume_Å3_per_atom": 17.4, "magnetic_order": "none", "formation_energy_with_spin_orbit_eV_per_atom": -0.275, "band_gap_with_spin_orbit_eV": 0.0, "states_at_fermi_level_with_spin_orbit_per_eV_per_atom": 0.7, "dimensions_of_bonding": 3, "is_polar": false, "nearest_neighbours_Å": {"Ta–Ru": 2.74, "Sc–Ru": 2.77}, "neighbours": {"Sc": "4 Ru at 2.77 Å, 8 Ta (4 at 3.03 and 4 at 3.18 Å) and 2 Sc at 3.20 Å", "Ta": "4 Ru (2 at 2.74 and 2 at 3.43 Å), 6 Ta (4 at 2.79 and 2 at 3.20 Å) and 4 Sc (2 at 3.03 and 2 at 3.18 Å)", "Ru": "8 Ta (4 at 2.74 and 4 at 3.43 Å), 4 Sc at 2.77 Å and 2 Ru at 3.20 Å"}, "lowest_mixture_of_other_formulas": [{"formula": "Ta5Ru", "space_group": "C2/m", "share_of_atoms": 0.577, "formation_energy_eV_per_atom": -0.229, "structure_is_from": "Alexandria"}, {"formula": "Sc2Ru", "space_group": "I4/mmm", "share_of_atoms": 0.346, "formation_energy_eV_per_atom": -0.506, "structure_is_from": "OQMD"}, {"formula": "ScTaRu2", "space_group": "Fm-3m", "share_of_atoms": 0.077, "formation_energy_eV_per_atom": -0.68, "structure_is_from": "the Materials Project"}], "energy_above_that_mixture_meV_per_atom": 87}, "structure": {"cell": {"a": 3.199, "b": 4.529, "c": 9.61}, "sites": [["Sc", "2a", 0, 0, 0], ["Ta", "4j", 0.5, 0, 0.2679], ["Ru", "2c", 0.5, 0.5, 0]], "relaxed_in": "r²SCAN", "before_relaxation": {"source": "a calculated one from the Alexandria database", "space_group": "Immm", "cell": {"a": 3.22, "b": 4.555, "c": 9.626}, "sites": [["Sc", "2a", 0, 0, 0], ["Ta", "4j", 0.5, 0, 0.2681], ["Ru", "2c", 0.5, 0.5, 0]]}}, "notes_on_the_results": {"notes": ["No lower state came from starting with parallel or opposed spins."]}, "run_times": {"relaxation_and_ground_state": ["The learned potential PET-MAD, first guess at the structure, which DFT may not use (4 atoms): 11 s on 4 vCPUs (AMD EPYC).", "r²SCAN single point, 10 runs: from 6 s (4 atoms, 576 k-points, light settings) to 22 s (8 atoms, 240 k-points, spin-polarised, light settings) on 4 vCPUs, summing to 2.2 min.", "r²SCAN single point (8 atoms, 288 k-points, spin-polarised, light settings): 10 s on 16 vCPUs (AMD EPYC).", "r²SCAN relaxation (4 atoms, 540 k-points, 7 steps): 13 s on 4 vCPUs (AMD EPYC).", "r²SCAN relaxation (4 atoms, 3,000 k-points, 6 steps): 13 s on 16 vCPUs (AMD EPYC).", "r²SCAN single point with band energies (4 atoms, 576 k-points, bands at 478 k-points): 14 s on 4 vCPUs (AMD EPYC).", "r²SCAN single point with density of states (4 atoms, 1,944 k-points): 21 s on 4 vCPUs (AMD EPYC).", "r²SCAN+SOC single point with density of states (4 atoms, 1,944 k-points): 20 s on 16 vCPUs (AMD EPYC).", "Together these used 24 vCPU-minutes."]}}